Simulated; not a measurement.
{"formula": "Li2BaSiS4", "space_group": "I-42m", "property": "orbital make-up of the electronic states", "method": {"name": "r²SCAN, with Löwdin's projections of the states", "program": "our DFT code", "known_error": "In our tests on 61 crystals, our DFT code and VASP agreed within 0.05 eV on a centre and 1 point on a share nine times in ten, but another choice of orbitals often changes a share by 10 to 60% of itself, and typically moves a centre by 0.1 eV, or by 0.3 for an early metal's d and 0.7 for a metal's p."}, "notes": ["Our DFT code projects the states on free atoms' orbitals, made orthogonal by Löwdin's method, and our own script averages over energy, so counts and shares are approximate.", "A shell's centre is the mean energy of the middle 80% of its filled states, over all its element's atoms, and its marks are the means around their 10% and 90% points. Its count includes its share of the bonds, so a formally empty shell has one too.", "Energies are from the valence-band top, and states are counted down to −17 eV. A shell may have gaps between its marks, so its centre is a mean and needn't be a level. Weight in a distant band can pull a mark far out, and the centre too.", "The shares of the highest filled and the lowest empty state are means over any states that are degenerate with them. Those within 0.3 eV can differ, since a flatter band nearby can outweigh that state.", "The rest of the states lies in shells that aren't named, such as most elements' outer s, or in no orbital, as between the atoms. Most metals' empty p shells aren't projected on, so their neighbours' counts and shares take in part of that weight.", "The empty d shell of Ba is projected on for the shares, and not for the counts.", "The d shell of Ba is wide enough to take in part of the neighbours' states, so its weight in the filled states can be too high.", "These states are calculated without spin–orbit coupling, which would split Ba 5p.", "The remaining notes are on the crystal's structure and ground state.", "The gap in r²SCAN is typically 20 to 30% too narrow, by our tests."], "values": {"filled_shells": {"Ba 5p": {"electrons_per_atom": 6.0, "centre_eV": -11.76, "lower_mark_eV": -12.5, "upper_mark_eV": -11.0}, "Si 3p": {"electrons_per_atom": 2.2, "centre_eV": null, "lower_mark_eV": null, "upper_mark_eV": -2.9}, "S 3p": {"electrons_per_atom": 5.0, "centre_eV": -1.83, "lower_mark_eV": -4.3, "upper_mark_eV": -0.6}}, "shares_within_0.3_eV_of_the_valence_band_top_percent": {"S 3p": 97, "Ba 5d": 1, "the rest": 2}, "shares_within_0.3_eV_of_the_conduction_band_bottom_percent": {"Ba 5d": 47, "S 3p": 15, "the rest": 38}, "shares_of_the_highest_filled_state_percent": {"S 3p": 99, "the rest": 1}, "shares_of_the_lowest_empty_state_percent": {"Ba 5d": 49, "S 3p": 14, "the rest": 37}}, "structure": {"cell": {"a": 6.603, "c": 8.078}, "sites": [["Li", "4d", 0, 0.5, 0.25], ["Ba", "2a", 0, 0, 0], ["Si", "2b", 0, 0, 0.5], ["S", "8i", 0.1863, 0.1863, 0.3471]], "relaxed_in": "r²SCAN", "starting_structure": "a calculated one, made by putting other elements into a structure from the Materials Project or the Crystallography Open Database and relaxing it with the learned potential PET-OMat"}, "ground_state": {"method": "r²SCAN", "program": "our DFT code", "energy_above_hull_meV_per_atom": 0, "magnetic_order": "none"}, "notes_on_the_results": {"notes": ["Part of Si 3p lies far down, among the s bands, which pull its lower mark down to −12.3 eV, and can pull its centre too, which comes out at −6.39 eV, so neither is given as a value.", "The highest energy at which Ba 5p holds most of the states is −10.91 eV, and the next band begins 4.65 eV above that."]}, "run_times": {"this_property": ["Our DFT code, r²SCAN single point with density of states, 2 runs (8 atoms, 6×6×6 k-mesh, 12×12×12 k-mesh for the density of states): 26 to 30 s each on 16 vCPUs (Intel Xeon).", "Of these, the runs added for the analysis of the shells (methods run: r²SCAN) used 8.0 vCPU-minutes.", "Of these, the runs added for the analysis of the band edges (methods run: r²SCAN) used 6.9 vCPU-minutes.", "A calculation may also rest on runs that weren't added for it."]}}